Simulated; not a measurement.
{"formula": "La2MgNi2Al3", "space_group": "Cm", "property": "plasma frequency and Fermi velocity", "method": {"name": "r²SCAN", "program": "The DFT code and BoltzTraP2 26.3.1", "known_error": "In our tests on 28 metals, its plasma frequencies missed the measured ones by 13% in the median and were mostly too high, most of all in the magnets Fe and FeSn, at 1.7 and 2.6 times the measured."}, "notes": ["BoltzTraP2 interpolated the bands from 845 irreducible k-points. The sums over the Fermi surface are at 300 K, without spin–orbit coupling. The plasma frequency is Drude's, unscreened. All electrons are taken to have one mean free path λ, which isn't calculated. Correlations that make electrons heavier are left out."], "structure": {"cell": {"a": 10.763, "b": 4.18, "c": 7.218, "beta": 90.93}, "sites": [["La", "2a", 0, 0, 0], ["La", "2a", 0.1003, 0, 0.4831], ["Mg", "2a", 0.3808, 0, 0.6835], ["Ni", "2a", 0.2601, 0, -0.0064], ["Ni", "2a", 0.8227, 0, 0.4771], ["Al", "2a", 0.3704, 0, 0.2908], ["Al", "2a", 0.7157, 0, 0.7973], ["Al", "2a", 0.7224, 0, 0.1741]], "relaxed_in": "r²SCAN", "starting_structure": "a calculated one from the Open Quantum Materials Database"}, "values": {"plasma_frequency_eV": 3.34, "rms_fermi_velocity_1e5_m_per_s": 3.3, "resistivity_times_mean_free_path_1e-16_ohm_m2": 16.0, "lowest_plasma_frequency_eV": 2.59, "highest_plasma_frequency_eV": 3.76, "resistivity_times_mean_free_path_along_best_axis_1e-16_ohm_m2": 12.2, "resistivity_times_mean_free_path_along_worst_axis_1e-16_ohm_m2": 25.1}, "ground_state": {"method": "r²SCAN", "program": "dft", "energy_above_hull_meV_per_atom": 46, "magnetic_order": "none"}, "notes_on_the_results": {"notes": ["The plasma frequency is 3.76 eV normal to the bc plane, 3.55 along b and 2.59 along c, with a root mean square of 3.34. On their own k-mesh, these sums have 0.80 states per eV and atom at the Fermi level.", "The resistivity times λ is 12.2 × 10⁻¹⁶ Ω m² at 3° from the normal to the bc plane, 15.1 along b and 25.1 at 3° from c, with a harmonic mean of 16.0."]}, "run_times": {"this_property": ["r²SCAN single point with band energies, 5 runs (8 atoms, 288 k-points): from 14 s (bands at 148 k-points) to 26 s (bands at 845 k-points) on 16 vCPUs (AMD EPYC), summing to 96 s.", "BoltzTraP2, band interpolation and Boltzmann transport, 3 runs (8 atoms, 5 bands): from 3 s (148 irreducible k-points) to 8 s (845 irreducible k-points) on 4 vCPUs (AMD EPYC), summing to 14 s.", "Together these used 27 vCPU-minutes."]}}